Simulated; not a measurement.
{"formula": "RbBiGeS4", "space_group": "P2_1/c", "property": "effective masses", "method": {"name": "r²SCAN+rVV10 without spin–orbit coupling or phonons, as the bare bands' conductivity masses, averaged over each edge's carriers at 300 K", "program": "The DFT code and BoltzTraP2 26.3.1", "known_error": "Without spin–orbit coupling, masses in compounds of Tl, Pb, Bi, Po or At can be far off, and in our tests on two lead chalcogenides were about four times the measured ones or more."}, "notes": ["A carrier's mass is the harmonic mean over directions.", "The distance to the next band is the least at one k-point, among the states within 0.1 eV of the edge.", "Spin–orbit coupling on its heavy atoms can change the masses markedly.", "Coordinates of k are in the reciprocal axes of the conventional cell.", "The remaining notes are on the crystal's structure and ground state.", "Without spin–orbit coupling, the gap in r²SCAN+rVV10 of a compound of Pb, Bi or Po can be far wider than the real one, as it is in PbTe and Bi₂Te₃.", "With spin–orbit coupling a gap in r²SCAN+rVV10 is usually too narrow, so it needn't be nearer the real one than the gap without."], "structure": {"cell": {"a": 6.57, "b": 6.784, "c": 17.804, "beta": 108.32}, "sites": [["Rb", "4e", 0.225, 0.2505, 0.466], ["Bi", "4e", 0.2626, 0.2052, 0.2205], ["Ge", "4e", 0.2936, 0.7306, 0.8413], ["S", "4e", 0.0859, 0.7527, 0.4167], ["S", "4e", 0.0858, 0.6734, 0.7174], ["S", "4e", 0.4735, 0.5124, 0.1355], ["S", "4e", 0.5025, 0.0037, 0.1445]], "relaxed_in": "r²SCAN+rVV10", "starting_structure": "a measured one from the Crystallography Open Database"}, "values": {"electron_mass_mₑ": 0.61, "electron_masses_by_direction_mₑ": {"at 9° from a": 0.38, "along b": 0.5, "at 9° from the normal to the ab plane": 3.8}, "electron_density_of_states_mass_mₑ": 0.83, "effective_density_of_conduction_states_at_300_K_per_cm3": 1.9e+19, "conduction_bottom_at": "zone-boundary point k = (0.5, 0, 0)", "distance_to_the_next_conduction_band_eV": 0.0, "hole_mass_mₑ": 2.4, "hole_masses_by_direction_mₑ": {"along b": 1.2, "at 12° from the normal to the bc plane": 3.5, "at 12° from c": 7.3}, "hole_density_of_states_mass_mₑ": 5.9, "effective_density_of_valence_states_at_300_K_per_cm3": 3.6e+20, "valence_top_at": "near k = (0.21, 0.17, −0.46)", "distance_to_the_next_valence_band_eV": 0.0}, "ground_state": {"method": "r²SCAN+rVV10", "program": "dft", "energy_above_hull_meV_per_atom": 0, "magnetic_order": "none"}, "run_times": {"this_property": ["r²SCAN+rVV10 single point with band energies, 6 runs (28 atoms, 12 k-points): from 18 s (bands at 26 k-points) to 2.8 min (bands at 320 k-points) on 16 vCPUs, summing to 7.3 min.", "r²SCAN+rVV10 single point with band energies (28 atoms, 12 k-points, bands at 1 k-point): 18 s on 4 vCPUs (AMD EPYC).", "BoltzTraP2, band interpolation and Boltzmann transport (28 atoms, 11 bands, 706 irreducible k-points): 18 s on 4 vCPUs (AMD EPYC).", "Together these used 2.0 vCPU-hours."]}}